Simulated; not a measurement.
{"formula": "Sr2ZrO4", "space_group": "Pbam", "property": "dielectric response", "method": {"name": "r²SCAN perturbation theory, at 0 K", "program": "dft", "known_error": "In our tests against measurements, in r²SCAN, electronic permittivities under 5, in transition metals' compounds, were typically 10% off (4 crystals), and static ones from 20 to 40 were 16% off (20, mostly measured at room temperature)."}, "notes": ["The indices and the reflectance, at normal incidence, hold well below the gap and above the vibrations, and the polarisability is by Clausius and Mossotti's relation. A single permittivity is a mean over directions, and the single index and the reflectance follow from the mean electronic permittivity. The principal indices are listed lowest first, and the birefringence is their spread.", "Tensors have x along a and y in the plane of a and b, and a Born tensor is that of the atom at its site's listed position, with a row for each direction of the field. An element's sites are numbered in the structure's order.", "The listed frequencies are harmonic, at Γ and transverse, with each degenerate set given once. Stability away from Γ wasn't calculated.", "The remaining notes are on the crystal's structure and ground state.", "The gap in r²SCAN is typically 20 to 30% too narrow, by our tests."], "caution": "The crystal's structure or ground state is in some doubt; see the notes after the results.", "structure": {"cell": {"a": 6.052, "b": 10.252, "c": 3.381}, "sites": [["Sr", "4g", 0.0669, 0.3204, 0], ["Zr", "2b", 0, 0, 0.5], ["O", "4g", 0.2146, 0.0458, 0], ["O", "4h", 0.1322, 0.8139, 0.5]], "relaxed_in": "r²SCAN", "starting_structure": "a calculated one from the Open Quantum Materials Database"}, "values": {"static_permittivity": 25.8, "electronic_permittivity": 3.8, "ionic_permittivity": 22.0, "refractive_index": 1.95, "principal_refractive_indices": [1.912, 1.931, 2.004], "birefringence": 0.092, "reflectance_below_the_gap": 0.104, "electronic_polarisability_Å3_per_formula_unit": 12.1, "static_permittivity_tensor": [[12.4, 0, 0], [0, 15.2, 0], [0, 0, 49.7]], "electronic_permittivity_tensor": [[3.66, 0, 0], [0, 3.73, 0], [0, 0, 4.02]], "born_charges_e": [{"site": "Sr", "mean": 2.47, "tensor": [[2.8, 0.22, 0], [0.45, 2.37, 0], [0, 0, 2.23]]}, {"site": "Zr", "mean": 4.93, "tensor": [[3.64, -0.43, 0], [-0.6, 4.99, 0], [0, 0, 6.14]]}, {"site": "O1", "mean": -2.48, "tensor": [[-2.43, -0.37, 0], [-0.3, -1.89, 0], [0, 0, -3.14]]}, {"site": "O2", "mean": -2.44, "tensor": [[-2.2, 0.34, 0], [0.5, -2.98, 0], [0, 0, -2.16]]}], "infrared_active_frequencies_cm-1": [92, 106, 112, 151, 181, 197, 219, 222, 310, 360, 361, 364, 368, 392, 436, 461, 587], "permittivity_that_each_adds": [9.6, 0.46, 0.0, 0.26, 1.34, 0.84, 5.42, 0.4, 0.49, 0.2, 0.76, 1.04, 0.53, 0.27, 0.0, 0.35, 0.0], "other_optical_frequencies_cm-1": [77, 98, 104, 123, 125, 151, 158, 212, 217, 246, 266, 343, 352, 359, 360, 365, 370, 453, 472, 523, 612, 631], "highest_polar_longitudinal_frequency_cm-1": 629}, "ground_state": {"method": "r²SCAN", "program": "dft", "energy_above_hull_meV_per_atom": 30, "magnetic_order": "none"}, "notes_on_the_results": {"notes": ["Of the 22.0 that the ions add to the mean permittivity, 9.60 comes from the vibration at 92 cm⁻¹ (kinetic energy 72% Zr and 21% Sr) and 5.42 from that at 219 cm⁻¹ (80% O and 20% Sr). The polar vibrations' mean frequency, weighted by what each adds and taken over inverse squares, is 126 cm⁻¹.", "The lowest optical vibration's kinetic energy is 99% Zr, and the highest one's 98% O.", "The structure's symmetry forbids piezoelectricity.", "The remaining notes are on the crystal's structure and ground state.", "Another structure of this formula, one built by analogy in space group P4_2/ncm, lies 15 meV per atom below the crystal."]}, "run_times": {"this_property": ["r²SCAN DFPT Γ-point phonons, permittivity and Born charges with their ground state (14 atoms, 48 k-points, further k-points of its own for the field's response): 21 s on 16 vCPUs (AMD EPYC)."]}}